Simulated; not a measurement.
{"property": "formation energy and charge levels of a defect in a 2D semiconductor or insulator", "host": "monolayer SnS₂ (1T)", "formula": "SnS2", "defect": "B on a site of S", "symbol": "B_S", "series": ["Atoms on a site of S, in monolayer SnS₂, with what is put in changing", "Monolayers with B on the site of an anion, with the host changing"], "method": "Plane-wave PAW DFT in our DFT code, on a free-standing monolayer that repeats only in its plane, with no symmetry and no vibrations. r²SCAN+rVV10 made 76 rough relaxations in a cell of 36 sites at one k-point, from different sites, remade bonds, random moves and net spins, and from the lowest neutral shapes among 120 relaxations in the learned potential PET-MAD and in another. r²SCAN+rVV10 relaxed the lowest few at each charge in the main cell of 108 sites at Γ, and HSE06, which has no dispersion here, relaxed the lowest few of those, and each charge's shape at the next. r²SCAN+rVV10 also tried HSE06's lowest. rev-vdW-DF2 relaxed only r²SCAN+rVV10's lowest, or failing that HSE06's. Each of these three functionals has its own lattice, which is held. Forces were brought under 0.025 eV/Å. The charges from −2 to +2 were tried. The screened hybrid is a single point on HSE06's structure. It is r²SCAN with a share of exact exchange that follows the sheet's calculated screening, from 13% at short range to 100% at long range. Spin–orbit coupling is only in the values that name it, which are single points with any moment along the normal. Each listed charge's lowest state in the main cell was tested by our DFT code's search for lower electronic states. A charged cell is corrected to a lone defect by our own form of the dielectric-slab correction (after Komsa and others, Phys. Rev. X 4, 031044), with r²SCAN+rVV10's static polarisabilities and the far atoms' potentials.", "lab_check_and_known_error": "This kind missed its lab check for levels, sites and ionisation energies, and passed it for the type of doping. The levels were measured by tunnelling in Mo and W dichalcogenides on substrates, while these sheets are free, and are themselves uncertain by 0.1 to 0.35 eV. With spin–orbit shifts added, HSE06's one-electron levels missed 21 measured depths by 0.30 eV on average (14% of the gap, against a mark of 10%), mostly by being shallower, and ordered 87% of clearly different pairs rightly. Its charge transition levels missed 12 by 0.29 eV (15%), the screened hybrid's by 0.27 (14%), and both ordered only 55% rightly. HSE06 had the measured type of doping in 24 of 26 cases, and the site, shape or spin in 10 of 14, some of them measured on thicker crystals, and two hosts' ionisation energies missed by 3% on average. Before doubtful measurements were set aside those were 25 of 29, 10 of 15 and, for three hosts, 6%. No formation energy was checked against a measurement. In r²SCAN+rVV10, and mostly in Mo and W dichalcogenides, a cell about twice as large moved formation energies and levels by 0.02 eV on average (under 1% of the mean energy or gap), though a shallow carrier's can move by 0.2. In that functional VASP repeated 49 formation energies to 0.02 eV on average (0.7% of their mean size), and 99 levels to under 0.01 eV (0.3% of the gap). In 59 cases from across this kind, a search with three times the starts found an HSE06 state that was over 0.1 eV lower (4% of a typical gap) at 10 of 195 charges, by up to 0.85 eV, though at none in a Mo or W dichalcogenide.", "definitions": "A defect counts as named while its guests stay near their sites and no other atom leaves its own by most of a bond. Other defects of the same atoms, such as swaps, weren't searched in full. Charge transition levels are thermodynamic, between the lowest shapes and spins found at each charge, and include the weakly screened energy of charging a sheet in vacuum. Of the band gaps, only the screened hybrid's and G₀W₀'s have that energy too, so a level just beyond another method's edge (a negative depth) can be inside a free sheet's gap. The screened hybrid's depths can be a few tenths of an eV too large, as its gap is mostly wider than G₀W₀'s and lacks spin–orbit coupling. A substrate or a dielectric would narrow the gap, and make donors and acceptors shallower. A carrier spreads over the cell if its mean weight on the outer half of the atoms is over 60% of that on all. A charge that is only such a carrier isn't counted, and a method that doesn't hold a charge has no value for its levels. A defect that is positive at mid-gap acts as a donor, and one that is negative as an acceptor, while a neutral one may still be a deep trap. There two charges are given where a level lies within 0.1 eV, and a neutral defect's spread carrier counts as given up. The screening length is 2π times the in-plane polarisability. One-electron levels are Kohn–Sham eigenvalues above that method's valence band, aligned by the far atoms with no charge correction. They're among the ten bands on either side of the last filled one, less those that spread over the cell. Without spin or spin–orbit coupling each holds two electrons. HSE06's solid reservoirs have r²SCAN+rVV10's cells, which are scaled to its own minimum unless they hold layers, chains or molecules. In a limit that is rich in one of the host's elements, the monolayer sets the other's, and no further compound is considered. A method in which the monolayer is unstable against its elements has no such limits. Heights count from the bent sheet, and nearest atoms are in Å from the defect's middle, with z along the normal. Moments are Hirshfeld's. A small v is a vacancy.", "notes": ["In HSE06 neutral B_S is metastable, since the same atoms are lower as another defect, which is described at the end. No barrier between them was calculated, and no other neutral value is of that form.", "At the charge 0 the atoms ended as another defect than HSE06's, or didn't settle, in r²SCAN+rVV10, rev-vdW-DF2 and r²SCAN+rVV10 with spin–orbit coupling, so those values are left out.", "In r²SCAN+rVV10 the level to the charge -2 lies well inside the conduction band, and isn't listed.", "The charge +3 wasn't tried, and may be stable too."], "host_values": {"lattice_constants_Å": {"HSE06": [3.66], "r²SCAN+rVV10": [3.655], "rev-vdW-DF2": [3.683]}, "bonds_in_HSE06_Å": {"Sn–S": [2.56]}, "band_gap_eV": {"HSE06": 2.52, "screened hybrid": 3.58, "r²SCAN+rVV10": 1.95, "rev-vdW-DF2": 1.48, "r²SCAN+rVV10 with spin–orbit coupling": 1.96, "G₀W₀ from r²SCAN, on HSE06's structure": 3.38}, "valence_band_from_the_vacuum_eV": {"HSE06": -7.44, "screened hybrid": -8.03, "r²SCAN+rVV10": -7.11, "rev-vdW-DF2": -6.95, "r²SCAN+rVV10 with spin–orbit coupling": -7.11}, "static_screening_length_in_r²SCAN+rVV10_Å": 46.2, "carriers_trapped_by_the_perfect_sheet": {"about": "In the same cells and methods, the sheet with no defect was searched for a pair of holes or of electrons that traps itself, from joined atoms and broken bonds, and in HSE06 for a single carrier, from a few distortions. A positive depth means that they are lower trapped than in the band, and a negative one that the state is metastable. No barrier to trapping was calculated, and none of this was checked against a measurement.", "states": [{"carriers": "two holes", "structure_in_HSE06": "Of the host's atoms, these have drawn together: S–S from 3.66 to 2.11 Å. Of the host's atoms, these have drawn apart: S–Sn from 2.56 to 3.73 Å and S–Sn from 2.56 to 3.74 Å. The sheet bends by 0.2 Å across the cell.", "transition": "(+2/0)", "above_the_valence_band_eV": {"HSE06": 0.08, "screened hybrid": 0.51, "r²SCAN+rVV10": -0.37}}]}, "formation_energy_eV_per_formula_unit": {"HSE06": -1.36, "r²SCAN+rVV10": -1.38, "rev-vdW-DF2": -1.11}}, "formation_energy_when_neutral_eV": {"caution": "Some of these results are doubtful; see the notes after them.", "from α-B and α-S": {"HSE06": 4.86}, "on the two limits": "They are lower bounds, since a guest's own compounds with the host's elements may form first, which can raise them by several eV.", "Sn-rich, with B from α-B": {"HSE06": 4.18}, "S-rich, with B from α-B": {"HSE06": 4.86}, "notes_on_the_results": {"caution": ["At the charge 0 the same atoms were 2.1 eV lower as another defect, in HSE06, which isn't counted."]}}, "agreement_of_the_methods": "HSE06 and screened hybrid agree on its charge at mid-gap. From the vacuum, the 4 functionals' (+2/+1) levels span 0.20 eV, or 8% of HSE06's gap. From the vacuum, the 2 functionals' (+1/0) levels span 0.04 eV, or 2% of HSE06's gap. From the vacuum, the 2 functionals' (0/-1) levels span 0.22 eV, or 9% of HSE06's gap. From the vacuum, the 4 functionals' (+1/-1) levels span 0.13 eV, or 5% of HSE06's gap.", "states": [{"charge": 2, "method": "HSE06", "net_spin_μB": 1, "structure": "One S lies 0.45 Å beyond the sheet's outer plane of atoms, with 1 S at 2.04 Å and 1 Sn at 2.45 Å. One B lies 1.89 Å inwards and 0.44 Å sideways from a site of S, with 1 S at 1.83 Å and 3 Sn at 2.22, 2.31 and 2.56 Å. A site of S is empty, and around it Sn–Sn is 3.69, 3.95 and 4.04 Å, against 3.66 Å in the perfect sheet. Those two sites are 3.59 Å apart. Of the host's atoms, these have drawn apart: S–Sn from 2.56 to 3.16 Å, S–Sn from 2.56 to 3.28 Å and S–Sn from 2.56 to 3.56 Å. The sheet bends by 0.4 Å across the cell.", "largest_moments_μB": ["B 0.28", "S 0.26", "Sn 0.12", "Sn 0.09", "S 0.05"], "Bader_charges_e": ["S -0.34", "B +0.17"], "charge_correction_eV": 2.41, "nearest_atoms": ["S 2.27 -0.59 -1.84", "B -1.10 0.67 -0.57", "S -1.43 1.89 -1.89", "S 4.25 -0.18 -1.61", "Sn 0.66 1.56 0.46", "Sn -1.73 -1.55 -0.55", "Sn 2.13 -1.82 0.27", "Sn -3.55 1.41 -0.66", "S 2.17 -3.84 -1.39", "S 2.17 2.63 -1.19", "S -3.71 -0.72 -2.03", "S -3.26 3.37 1.06", "S 0.11 -2.57 1.30", "S -3.33 -2.52 1.09", "Sn 4.15 1.67 0.17", "S -5.11 0.47 1.07", "S 2.42 0.39 1.66", "S -1.47 -3.75 -1.69", "S 0.29 3.68 1.63"]}, {"charge": 1, "method": "HSE06", "net_spin_μB": 0, "structure": "One S lies 0.45 Å beyond the sheet's outer plane of atoms, with 1 S at 2.04 Å and 1 Sn at 2.45 Å. One B lies 1.82 Å inwards and 0.51 Å sideways from a site of S, with 1 S at 1.88 Å and 3 Sn at 2.25, 2.29 and 2.40 Å. A site of S is empty, and around it Sn–Sn is 3.74, 4.01 and 4.07 Å, against 3.66 Å in the perfect sheet. Those two sites are 3.59 Å apart. Of the host's atoms, these have drawn apart: S–Sn from 2.56 to 3.06 Å and S–Sn from 2.56 to 3.27 Å. The sheet bends by 0.3 Å across the cell.", "Bader_charges_e": ["S -0.35", "B +0.12"], "charge_correction_eV": 0.62, "nearest_atoms": ["S 2.33 -0.67 -1.84", "B -1.27 0.89 -0.40", "S -1.28 2.30 -1.65", "S 4.31 -0.25 -1.60", "Sn 0.65 1.51 0.60", "Sn -3.45 1.36 0.10", "Sn -1.74 -1.45 -0.69", "Sn 2.19 -1.88 0.28", "S 2.18 2.50 -1.12", "S 2.25 -3.90 -1.41", "S -3.75 -0.64 -1.92", "S 0.18 -2.62 1.27", "S -3.22 -2.53 1.06", "Sn 4.18 1.60 0.20", "S -1.40 -3.73 -1.73", "S -3.25 3.53 1.43", "Sn -1.44 4.49 -0.08", "S 2.48 0.29 1.71", "S 0.37 3.69 1.68", "S -5.25 0.29 1.41"]}, {"charge": 0, "method": "HSE06", "net_spin_μB": 1, "structure": "One S lies 0.44 Å beyond the sheet's outer plane of atoms, with 1 S at 2.04 Å and 1 Sn at 2.45 Å. One B lies 1.86 Å inwards and 0.51 Å sideways from a site of S, with 1 S at 1.82 Å and 3 Sn at 2.25, 2.28 and 2.44 Å. A site of S is empty, and around it Sn–Sn is 3.76 and 4.04 (×2) Å, against 3.66 Å in the perfect sheet. Those two sites are 3.59 Å apart. Of the host's atoms, these have drawn apart: S–Sn from 2.56 to 3.06 Å, S–Sn from 2.56 to 3.08 Å and S–Sn from 2.56 to 3.29 Å. The sheet bends by 0.3 Å across the cell.", "largest_moments_μB": ["Sn 0.20", "S 0.11", "S 0.09", "S 0.09", "S 0.06", "S 0.06", "Sn 0.05"], "Bader_charges_e": ["S -0.36", "B +0.23"], "nearest_atoms": ["S 2.31 -0.68 -1.83", "B -1.25 0.90 -0.48", "S -1.26 2.15 -1.79", "S 4.29 -0.25 -1.61", "Sn 0.64 1.54 0.55", "Sn -3.43 1.37 0.04", "Sn -1.72 -1.49 -0.71", "Sn 2.17 -1.88 0.31", "S 2.24 -3.91 -1.40", "S 2.20 2.53 -1.15", "S -3.74 -0.68 -1.95", "S 0.21 -2.69 1.34", "S -3.22 -2.56 1.06", "Sn 4.16 1.61 0.18", "S -3.31 3.50 1.40", "S 2.47 0.30 1.68", "Sn -1.43 4.54 -0.18", "S -1.40 -3.83 -1.70", "S 0.44 3.68 1.69", "S -5.23 0.28 1.36"]}, {"charge": -1, "method": "HSE06", "net_spin_μB": 0, "structure": "One B lies 1.60 Å inwards and 0.53 Å sideways from a site of S, with 1 S at 1.89 Å and 3 Sn at 2.22 (×2) and 2.34 Å. The sheet bends by 0.3 Å across the cell.", "Bader_charges_e": ["B +0.09"], "charge_correction_eV": 0.59, "nearest_atoms": ["B -0.23 -0.13 -0.17", "S -1.41 -0.81 -1.48", "Sn 0.43 -2.17 0.41", "Sn -1.66 1.46 0.41", "Sn 1.76 1.02 -0.63", "S 2.24 -1.28 -1.78", "S 0.01 2.58 -1.78", "S 3.71 0.10 1.15", "S 1.94 3.16 1.15", "Sn -3.27 -1.88 0.01", "S -3.50 0.14 1.62", "S -1.63 -3.10 1.62", "S -1.59 3.59 1.60", "S 2.32 -3.17 1.60"]}], "lowest_neutral_shapes_of_the_search": [{"method": "r²SCAN+rVV10, roughly, in the small cell", "above_the_lowest_eV": 0.0, "net_spin_μB": 1, "structure": "One B lies 1.78 Å inwards and 0.77 Å sideways from a site of S, with 1 S at 1.83 Å and 2 Sn at 2.20 Å. From it, that site's other neighbours are 1 Sn at 2.83 Å. Of the host's atoms, these have drawn apart: S–Sn from 2.57 to 3.06 Å, S–Sn from 2.57 to 3.07 Å, S–Sn from 2.57 to 3.10 Å and S–Sn from 2.57 to 3.12 Å. The sheet bends by 0.2 Å across the cell."}, {"method": "r²SCAN+rVV10, roughly, in the small cell", "above_the_lowest_eV": 0.57, "net_spin_μB": 1, "structure": "One B lies 0.78 Å inwards and 0.11 Å sideways from a site of S, with 3 Sn at 2.21, 2.32 and 2.36 Å."}, {"method": "r²SCAN+rVV10, roughly, in the small cell", "above_the_lowest_eV": 1.23, "net_spin_μB": 1, "structure": "One S lies 0.31 Å beyond the sheet's outer plane of atoms, with 1 S at 2.07 Å and 1 Sn at 2.46 Å. One B lies 1.88 Å inwards and 0.49 Å sideways from a site of S, with 1 S at 1.83 Å and 3 Sn at 2.23, 2.28 and 2.41 Å. A site of S is empty, and around it Sn–Sn is 3.71, 3.94 and 3.99 Å, against 3.66 Å in the perfect sheet. Those two sites are 3.62 Å apart. Of the host's atoms, these have drawn apart: S–Sn from 2.57 to 3.11 Å and S–Sn from 2.57 to 3.17 Å. The sheet bends by 0.2 Å across the cell."}], "the_same_neutral_atoms_as_another_defect": {"lower_by_eV": {"HSE06": 2.09}, "method": "HSE06", "net_spin_μB": 1, "structure": "One B lies 2.23 Å inwards and 0.94 Å sideways from a site of S, with 2 S at 1.85 and 1.87 Å and 2 Sn at 2.27 and 2.32 Å. From it, that site's other neighbours are 1 Sn at 3.29 Å. Of the host's atoms, these have drawn apart: S–Sn from 2.56 to 3.12 Å, S–Sn from 2.56 to 3.19 Å, S–Sn from 2.56 to 3.21 Å and S–Sn from 2.56 to 3.40 Å. The sheet bends by 0.4 Å across the cell."}, "run_times": ["r²SCAN+rVV10 single point in our DFT code (36 atoms): 12 s on 4 vCPUs (AMD EPYC).", "r²SCAN+rVV10 rough relaxations of the search, up to eight in turn, in our DFT code, 17 runs (36 atoms): 50 to 871 s each on 4 vCPUs (AMD EPYC, Intel Xeon).", "relaxations with a learned potential, and not DFT (36 atoms): 10 s on one shared H100.", "relaxations with the learned potential PET-MAD, and not DFT (36 atoms): 98 s on 16 vCPUs (Intel Xeon).", "r²SCAN+rVV10 single point in our DFT code, 6 runs (108 atoms): 27 to 155 s each on 16 vCPUs (AMD EPYC, Intel Xeon).", "r²SCAN+rVV10 relaxation in our DFT code, 12 runs (108 atoms): 59 to 633 s each on 16 vCPUs (AMD EPYC, Intel Xeon).", "HSE06 single point in our DFT code (108 atoms): 14 s on one H100.", "HSE06 relaxation in our DFT code, 15 runs (108 atoms): 11 to 49 s each on one H200.", "r²SCAN+rVV10 search for a lower electronic state in our DFT code, 5 runs (108 atoms): 197 to 338 s each on 16 vCPUs (Intel Xeon).", "HSE06 search for a lower electronic state in our DFT code, 4 runs (108 atoms): 23 to 30 s each on one H200.", "HSE06 relaxation in our DFT code, 2 runs (108 atoms): 196 to 428 s each on 16 vCPUs (AMD EPYC, Intel Xeon).", "screened hybrid single point in our DFT code (108 atoms): 26 s on one H200.", "screened hybrid single point with a search for a lower electronic state in our DFT code, 4 runs (108 atoms): 32 to 68 s each on one H200.", "rev-vdW-DF2 single point in our DFT code (108 atoms): 23 s on 16 vCPUs (AMD EPYC).", "rev-vdW-DF2 relaxation with a search for a lower electronic state in our DFT code, 4 runs (108 atoms): 91 to 412 s each on 16 vCPUs (AMD EPYC, Intel Xeon).", "r²SCAN+rVV10 spin–orbit single point in our DFT code (108 atoms): 13 s on one H200.", "r²SCAN+rVV10 spin–orbit single point with a search for a lower electronic state in our DFT code, 4 runs (108 atoms): 10 to 23 s each on one H200.", "HSE06 search for a lower electronic state in our DFT code (108 atoms): 32 s on one H100."]}